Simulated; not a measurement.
{"formula": "Sc2O3", "space_group": "C2/m", "property": "point defect", "of": {"defect": "Ho on Sc's site", "site": ["Sc", "4i", 0.1358, 0, 0.4867]}, "method": {"name": "r²SCAN supercell at one k-point, searched from several starting structures in PBEsol, corrected for its size, and set against HSE06's band edges, with the 4f electrons of Ho held in the core, as many as Ho³⁺ has", "program": "VASP 6.6.1, with our DFT code for the band edges and the permittivity, and pydefect 0.10.1 for the correction", "known_error": "This sort of defect wasn't checked systematically, but donors' levels deeper than 0.1 eV were 0.4 eV from measured ones on average, and anion vacancies' 0.6 eV; any level at which the 4f shell of Ho gains or loses an electron is missing, and so is any charge that needs one; formation energies were 0.5 eV off for Schottky and Frenkel pairs, nearly all in halides, and a like calculation of neutral oxygen vacancies was 0.8 eV off."}, "notes": ["The 4f electrons of Ho are held in the core, so any band edge, level or trapping that they would bring is left out.", "O₂ is taken as no richer than at 1000 K and 1 bar, and all else is at 0 K.", "An electron that might trap itself beside it wasn't sought. Only the nearest neighbours are listed, so longer bonds may be left out. HSE06 often makes so wide a gap too narrow, by a few tenths of an eV or, in the widest, by over 2 eV, so levels may lie further from one edge or both than is given, and one just inside the true gap may be missed. The edges' error also passes into the formation energies of charged states, and of those with a shallow or localised carrier.", "The remaining notes are on the crystal's structure and ground state.", "The gap in r²SCAN is typically 20 to 30% too narrow, by our tests."], "caution": "Some of these results are doubtful; see the notes after them.", "structure": {"cell": {"a": 13.244, "b": 3.192, "c": 7.995, "beta": 100.61}, "sites": [["Sc", "4i", 0.1358, 0, 0.4867], ["Sc", "4i", 0.1917, 0, 0.1365], ["Sc", "4i", 0.4689, 0, 0.184], ["O", "2a", 0, 0, 0], ["O", "4i", 0.033, 0, 0.6586], ["O", "4i", 0.2907, 0, 0.3785], ["O", "4i", 0.3263, 0, 0.0349], ["O", "4i", 0.3741, 0, 0.7206]], "relaxed_in": "r²SCAN", "starting_structure": "a calculated one from the Open Quantum Materials Database"}, "values": {"host_band_gap_eV": 5.23, "stable_charges": [0], "transition_levels": [], "formation_energy_with_fermi_level_at_valence_band_top_eV": {"0": 0.27}, "formation_energy_with_fermi_level_in_mid_gap_eV": 0.27, "growth_for_these_energies": {"favours_the_defect": "most", "chemical_potentials_from_elements_at_0_K_eV": {"Ho": -0.56, "Sc": -0.08}, "in_equilibrium_with": ["solid HoScO₃ from the Materials Project"]}}, "ground_state": {"method": "r²SCAN", "program": "our DFT code", "energy_above_hull_meV_per_atom": 66, "magnetic_order": "none"}, "notes_on_the_results": {"notes": ["Charges from +2 to −2 were calculated, in a supercell of 75 atoms whose images lie 9.5 Å apart. There, at one mean-value k-point, away from Γ, VASP relaxed 19 defect structures with PBEsol, and then, with r²SCAN, the best at each charge that the defect held. A relaxation stops, often at its first step in the second functional, once it is predicted to gain under 4 meV more in the first or 8 meV in the second, and that gain is counted. One that runs out of steps may have up to 50 meV left. The size correction (after Kumagai and Oba) uses a static permittivity of 22 to 26 by axis. Of three sites it is on the one that is lowest at a charge of 0, by 0.13 and 0.39 eV in PBEsol. Its other charges were started only there, and on another site its levels may differ.", "Aligned by the mean electrostatic potential, HSE06's valence-band top lies 0.66 eV below r²SCAN's, and its conduction-band bottom 0.50 eV above r²SCAN's, whose gap is 4.06 eV with the supercell's settings. Unless it is said below, a deep level stays put while those edges move, so its depth changes by that edge's shift.", "At a charge of 0, it has 7 O at 2.18 to 2.42 Å, where Sc had 7 O at 2.07 to 2.37 Å. At a charge of +1 the defect has the localised hole. 64% of its orbital is on one O. The O's 4 bonds to Sc, of 2.07 to 2.38 Å, lengthen by between 0.07 and 0.25 Å.", "At a charge of +2 it or the atoms near it can rearrange, but the best such structure that was found misses being stable by 0.33 eV where it comes nearest: it has 7 O at 2.11 to 2.31 Å, where Sc had 7 O at 2.07 to 2.37 Å, and lies 0.3 Å off the site, and one O atom has moved 1.2 Å off its site, and two O have formed a bond of 1.51 Å.", "The following capture's numbers are only for information, and aren't settled, since the energy of one of its two charges isn't. At a charge of +1 the defect can capture an electron from the conduction-band bottom, which frees 4.75 eV. The atoms then move, by 1.9 amu^½ Å in mass-weighted distance, and give 1.01 eV to phonons, so the emission peaks at 3.74 eV. Of that relaxation, 0.32 eV is the correction for the cell's size, mostly for the ions' polarisation beyond it. The motion and its forces are only those within the cell. By the forces that set off that motion, the phonons' mean energy is 56 meV, and so the Huang–Rhys factor is 18. That makes the band 0.56 eV wide at half its height in the cold, and 0.63 eV at 300 K. The two states' parabolas cross 3.5 eV up, which is the classical barrier to capture without light. Any error in HSE06's gap passes into these energies.", "A hole traps itself beside it by 0.48 eV, and in the perfect crystal by 0.45 eV, so the defect hardly binds it, and the energy and levels at a charge of +1 aren't counted.", "These numbers aren't settled, and are only for information. With the Fermi level at the valence-band top, the formation energy came out at 0.13 eV at a charge of +2 and −0.21 eV at +1. A localised carrier's energy is from an orbital of the distorted cell without it, and moves with its band edge from r²SCAN to HSE06. Counted from the valence-band top, the runs put the level (+1/0) at 0.48 eV.", "The remaining notes are on the crystal's structure and ground state.", "The crystal lies 66 meV per atom above another structure of this formula, a measured one (COD 4501808) in space group Ia-3."]}, "run_times": {"this_property": ["Our DFT code, r²SCAN single point (15 atoms, 60 k-points): 5 s on 4 vCPUs (Intel Xeon 6975P-C).", "Our DFT code, HSE06 single point with band energies (15 atoms, 36 k-points, bands at 4 k-points): 59 s on 16 vCPUs (AMD EPYC).", "Our DFT code, r²SCAN single point with band energies (15 atoms, 144 k-points, bands at 4 k-points): 13 s on 4 vCPUs (Intel Xeon 6975P-C).", "Our DFT code, r²SCAN DFPT Γ-point phonons, permittivity and Born charges with their ground state (15 atoms, 60 k-points, further k-points of its own for the field's response): 23 s on 16 vCPUs (AMD EPYC).", "pydefect, finite-size charge corrections, 21 runs: 2 to 4 s each on 4 vCPUs (Intel Xeon), summing to 53 s.", "Its runs, timed or not, include those on the perfect crystal, and any on an element, but not those behind its hull of competing phases."]}}